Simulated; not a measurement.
{"material": "amorphous SiO₂/largely crystalline HfO₂ with an oxide layer of 75% Dy and 25% Sn", "family": "dipole layers between amorphous silica and largely crystalline hafnia", "design": {"dopant": "Dy", "codopant": "Sn", "share": 25}, "added_cations_1e14_per_cm2": {"Dy": 5.44, "Sn": 1.81}, "method": "Learned potentials made this structure. NEP89 quenched the two films, and PET-MAD relaxed them, and then, with every mass set to 25 u, melted the middle of the stack at 5000 K, held it at 3200 K for 4.5 ps, cooled it to 1400 K in 9 ps and then to 100 K, and relaxed it. r²SCAN in our DFT code at 500 eV (PAW, Γ point, dipole correction) then relaxed it for up to 12 steps, towards 0.12 eV/Å. Atoms tagged 0 stayed where the potentials put them, and those tagged 2 moved as one body. The undoped stacks' and crystalline oxides' values were calculated beforehand in our DFT code, with the same PAW files. A threshold shift is the vacuum step of a blank, which is the same stack with a layer of HfO₂, less this stack's. The learned potential is poor for open 4f shells, so it melted Y in place of Dy, and only the DFT relaxation tells the two apart. There Dy is trivalent, with its 4f electrons held in the core, so their levels are left out of the gap.", "check_against_measurements": "This method missed its check: for six elements, differences between mean shifts were 0.32 V off, where 0.25 was allowed and predicting no change gives 0.44. That supports a large change's direction, and not its size. The other quantities are unchecked. Measured with Dy alone, in other stacks: about −0.25 V from a 1 nm cap, of which an unknown share reached the interface (Van Elshocht et al., Journal of Vacuum Science and Technology B 27, 209, 2009). No measured shift was compared for Sn.", "limits": "There is no silicon channel, gate metal or fixed charge, and the layer was put at the interface by hand. The potentials have no explicit long-range electrostatics. PET-MAD's energies favour large dipoles more than r²SCAN's do, so it probably exaggerates differences between layers. The slab's free faces can set its gap. The melt's height is fixed by an assumed volume for each oxide, which the added thickness mostly repeats.", "note": "This is one small glass. Its step scatters from glass to glass by 0.6 to 1.2 V, depending on the layer, so only the mean of many is a prediction. A state's shares are as our DFT code divides it among the atoms, and another division would give other shares.", "caution": "Some of these results are doubtful; see the notes after them.", "zero_of_the_shifts": "The blank only adds HfO₂ to HfO₂, which should shift nothing, yet its vacuum step lies 0.26 ± 0.05 V from that of the stack with no layer, for an unknown cause. So the zero of these shifts is unsure by about that much, and those from the blank were mostly more negative than the measured ones. This layer's mean shift is negative from the blank and positive from the stack with no layer, so the calculation doesn't show which way it moves a threshold.", "threshold_shift_of_all_cells_V": {"mean": -0.245, "standard_error": 0.073, "cells": 123, "mean_from_the_stack_with_no_layer": 0.01}, "r2SCAN": {"vacuum_step_hafnia_less_silica_eV": -1.23, "slab_gap_eV": 3.811, "highest_filled_state_shares": {"O": 0.95, "Si": 0.0, "Hf": 0.04, "Sn": 0.0, "Dy": 0.0}, "lowest_empty_state_shares": {"O": 0.58, "Si": 0.02, "Hf": 0.12, "Sn": 0.24, "Dy": 0.04}, "threshold_shift_V": -0.358, "largest_force_left_eV_per_angstrom": 0.11, "dopants": {"Dy": {"effective_coordination_number": 5.79, "oxygen_bond_angstrom": 2.264, "share_of_its_oxygens_on_Si": 0.5, "share_of_its_oxygens_on_Hf": 0.44}, "Sn": {"effective_coordination_number": 5.08, "oxygen_bond_angstrom": 2.041, "share_of_its_oxygens_on_Si": 0.33, "share_of_its_oxygens_on_Hf": 0.44}}, "Si_O_Si_bridges": 43, "oxygens_on_one_Si": 11, "O_O_bonds": 0}, "structure_from_the_learned_potentials": {"cell_angstrom": [10.5, 10.5, 29.0], "elements": "O Si O O Si O O O O O O O Si Si O O Si Si O O Si O O O O O O Si Si O Si Si O Si Si Si O Si O O O Si Si O O O O O Si Si O O Si Si O O O O O O Si O O O O Si O O O O Si O O O O Hf O O Hf O O O O O O O Hf O O O O O O Hf O O O O Hf O O O Hf Hf O O Hf Hf O O O O O O O O Hf O Hf O Hf Hf O Hf O Hf O Hf O Hf Hf O Hf O O Hf O Hf Hf O O Hf O Hf O Sn Dy Dy O O O Dy O O O O Dy O O O Dy O Sn O Dy", "tags": "111010100010011100000100100111111011000101011111000100100001010010110010122222112211112221212122112212111122211111121222122221212111212122211211111111111111111111111", "positions_angstrom": [[2.131, 5.765, 9.778], [1.622, 9.176, 11.717], [10.349, 1.837, 10.166], [10.174, 3.996, 5.135], [5.056, 2.008, 11.339], [6.128, 1.006, 5.613], [5.363, 1.547, 9.852], [4.032, 7.667, 8.236], [0.287, 7.834, 7.451], [8.171, 8.088, 7.801], [3.871, 3.054, 11.663], [9.475, 1.37, 5.526], [5.433, 10.312, 6.507], [3.101, 4.549, 9.437], [9.826, 8.154, 9.699], [9.089, 10.143, 11.21], [9.619, 8.668, 8.201], [2.504, 10.096, 6.769], [2.319, 4.42, 5.514], [2.261, 8.677, 5.967], [0.765, 8.012, 5.907], [7.081, 6.91, 9.941], [1.303, 0.606, 6.396], [10.314, 9.224, 5.296], [8.905, 5.648, 11.725], [5.412, 8.695, 6.19], [7.575, 3.194, 5.437], [4.727, 3.614, 14.681], [4.382, 9.528, 12.039], [4.497, 4.903, 10.341], [7.589, 6.565, 11.446], [9.053, 1.229, 10.94], [10.279, 4.346, 9.743], [4.936, 7.294, 6.932], [5.085, 4.468, 11.85], [0.733, 3.167, 10.44], [6.409, 2.52, 7.739], [6.594, 1.3, 8.801], [6.242, 6.45, 7.379], [2.171, 3.168, 9.679], [8.523, 5.543, 8.359], [9.241, 9.028, 12.356], [10.264, 0.127, 6.18], [7.888, 1.35, 9.759], [0.937, 3.474, 11.99], [2.965, 8.95, 12.634], [6.381, 5.64, 12.099], [5.452, 9.195, 13.175], [9.132, 2.937, 5.844], [0.816, 5.0, 5.767], [6.099, 10.469, 7.99], [2.025, 8.343, 10.324], [6.217, 2.586, 6.114], [9.75, 4.507, 8.233], [0.287, 8.294, 12.197], [9.269, 3.171, 7.448], [0.504, 5.069, 7.365], [4.152, 6.164, 6.056], [0.719, 6.55, 5.203], [4.428, 9.127, 10.439], [3.755, 4.588, 6.286], [6.194, 3.111, 11.883], [2.544, 9.824, 8.361], [3.454, 4.271, 7.85], [1.387, 0.229, 11.705], [7.463, 6.754, 8.372], [1.145, 1.458, 14.592], [8.912, 1.909, 12.441], [3.888, 0.28, 6.366], [4.923, 3.544, 5.788], [3.298, 8.696, 9.304], [9.679, 10.195, 7.643], [3.724, 6.12, 18.221], [2.664, 2.425, 21.845], [10.438, 2.417, 22.04], [4.068, 7.666, 22.335], [2.696, 0.668, 23.796], [7.948, 0.669, 23.796], [2.389, 5.923, 19.723], [8.588, 8.575, 17.837], [10.432, 5.913, 22.044], [7.942, 4.168, 23.811], [7.114, 0.655, 15.031], [4.445, 0.355, 16.318], [3.679, 2.251, 18.206], [0.71, 9.44, 18.184], [9.315, 4.164, 22.335], [2.692, 4.165, 23.805], [0.257, 0.662, 23.855], [8.155, 5.891, 15.131], [2.655, 5.911, 21.848], [6.488, 0.707, 19.92], [7.905, 5.911, 21.85], [7.62, 5.854, 19.74], [7.914, 2.427, 21.849], [10.438, 9.412, 22.036], [3.773, 0.644, 20.203], [3.791, 7.648, 20.268], [1.406, 2.416, 23.427], [7.944, 7.664, 23.8], [6.14, 9.401, 18.243], [5.503, 7.671, 23.865], [5.678, 9.868, 15.06], [10.277, 0.768, 18.204], [1.267, 7.711, 20.068], [9.004, 4.183, 20.182], [4.068, 4.168, 22.335], [6.656, 2.419, 23.432], [5.184, 9.416, 22.043], [8.791, 2.555, 18.055], [6.324, 6.173, 17.869], [6.339, 3.446, 15.017], [9.045, 7.676, 20.22], [3.768, 4.177, 20.135], [3.616, 9.344, 18.331], [0.253, 7.665, 23.86], [7.644, 7.039, 16.591], [5.508, 0.668, 23.857], [9.32, 7.662, 22.332], [5.501, 4.168, 23.864], [7.613, 9.341, 19.648], [4.074, 0.669, 22.331], [2.692, 7.664, 23.802], [6.652, 5.917, 23.435], [5.189, 2.42, 22.042], [7.576, 2.43, 19.704], [5.181, 5.919, 22.049], [2.253, 9.494, 19.785], [2.662, 9.415, 21.847], [4.928, 7.721, 18.63], [10.312, 7.64, 18.621], [8.964, 2.922, 14.983], [1.404, 9.412, 23.427], [1.224, 0.772, 19.867], [7.914, 9.415, 21.848], [2.389, 2.452, 19.756], [0.25, 4.163, 23.861], [9.325, 0.664, 22.33], [6.654, 9.416, 23.429], [1.282, 4.139, 19.861], [9.017, 0.53, 19.841], [1.4, 5.912, 23.431], [6.486, 7.598, 20.002], [4.946, 0.549, 18.478], [9.402, 0.719, 16.376], [9.677, 1.101, 14.326], [2.279, 1.92, 12.727], [0.336, 6.524, 10.592], [9.319, 9.715, 13.812], [8.886, 6.004, 18.118], [6.216, 8.194, 15.87], [2.787, 1.915, 16.161], [0.99, 6.084, 18.135], [3.958, 3.942, 16.083], [4.41, 0.686, 12.067], [8.023, 7.964, 12.215], [4.886, 4.235, 18.124], [6.286, 2.174, 17.79], [3.902, 2.252, 14.281], [6.515, 4.146, 19.669], [7.97, 4.359, 13.563], [1.061, 2.317, 17.798], [7.627, 2.122, 16.279], [4.581, 4.677, 13.44], [10.299, 4.226, 18.318]]}, "structure_after_r2SCAN": {"cell_angstrom": [10.5, 10.5, 29.0], "elements": "O Si O O Si O O O O O O O Si Si O O Si Si O O Si O O O O O O Si Si O Si Si O Si Si Si O Si O O O Si Si O O O O O Si Si O O Si Si O O O O O O Si O O O O Si O O O O Si O O O O Hf O O Hf O O O O O O O Hf O O O O O O Hf O O O O Hf O O O Hf Hf O O Hf Hf O O O O O O O O Hf O Hf O Hf Hf O Hf O Hf O Hf O Hf Hf O Hf O O Hf O Hf Hf O O Hf O Hf O Sn Dy Dy O O O Dy O O O O Dy O O O Dy O Sn O Dy", "tags": "111010100010011100000100100111111011000101011111000100100001010010110010122222112211112221212122112212111122211111121222122221212111212122211211111111111111111111111", "positions_angstrom": [[2.056, 5.722, 9.756], [1.587, 9.119, 11.643], [10.355, 1.814, 10.131], [10.174, 3.996, 5.135], [5.051, 1.957, 11.339], [6.128, 1.006, 5.613], [5.383, 1.511, 9.861], [4.032, 7.667, 8.236], [0.287, 7.834, 7.451], [8.171, 8.088, 7.801], [3.848, 2.996, 11.557], [9.475, 1.37, 5.526], [5.433, 10.312, 6.507], [3.05, 4.532, 9.409], [9.819, 8.117, 9.692], [9.052, 10.106, 11.113], [9.619, 8.668, 8.201], [2.504, 10.096, 6.769], [2.319, 4.42, 5.514], [2.261, 8.677, 5.967], [0.765, 8.012, 5.907], [7.019, 6.896, 9.917], [1.303, 0.606, 6.396], [10.314, 9.224, 5.296], [8.802, 5.551, 11.655], [5.412, 8.695, 6.19], [7.575, 3.194, 5.437], [4.525, 3.538, 14.539], [4.351, 9.474, 11.983], [4.428, 4.906, 10.305], [7.513, 6.512, 11.411], [9.049, 1.193, 10.862], [10.232, 4.329, 9.744], [4.936, 7.294, 6.932], [4.996, 4.446, 11.791], [0.702, 3.164, 10.39], [6.409, 2.52, 7.739], [6.594, 1.3, 8.801], [6.242, 6.45, 7.379], [2.132, 3.138, 9.627], [8.523, 5.543, 8.359], [9.203, 8.978, 12.25], [10.264, 0.127, 6.18], [7.91, 1.367, 9.698], [0.911, 3.494, 11.933], [2.914, 8.957, 12.595], [6.285, 5.607, 12.044], [5.409, 9.021, 13.076], [9.132, 2.937, 5.844], [0.816, 5.0, 5.767], [6.099, 10.469, 7.99], [2.012, 8.267, 10.284], [6.217, 2.586, 6.114], [9.75, 4.507, 8.233], [0.257, 8.254, 12.154], [9.269, 3.171, 7.448], [0.504, 5.069, 7.365], [4.152, 6.164, 6.056], [0.719, 6.55, 5.203], [4.397, 9.108, 10.394], [3.755, 4.588, 6.286], [6.152, 3.098, 11.89], [2.544, 9.824, 8.361], [3.454, 4.271, 7.85], [1.332, 0.16, 11.542], [7.463, 6.754, 8.372], [0.995, 1.42, 14.366], [8.844, 1.882, 12.346], [3.888, 0.28, 6.366], [4.923, 3.544, 5.788], [3.27, 8.672, 9.275], [9.679, 10.195, 7.643], [3.378, 5.926, 17.92], [2.274, 2.218, 21.532], [10.048, 2.21, 21.726], [3.678, 7.46, 22.022], [2.306, 0.461, 23.483], [7.558, 0.462, 23.483], [2.029, 5.737, 19.408], [8.226, 8.359, 17.52], [10.042, 5.706, 21.731], [7.552, 3.961, 23.497], [6.82, 0.404, 14.963], [4.1, 0.197, 16.069], [3.366, 2.082, 17.963], [0.367, 9.231, 17.91], [8.925, 3.957, 22.022], [2.302, 3.958, 23.492], [-0.133, 0.455, 23.541], [7.915, 5.744, 14.85], [2.265, 5.704, 21.534], [6.119, 0.504, 19.666], [7.515, 5.704, 21.536], [7.266, 5.642, 19.442], [7.525, 2.22, 21.536], [10.049, 9.205, 21.723], [3.398, 0.424, 19.904], [3.425, 7.471, 19.932], [1.016, 2.209, 23.114], [7.555, 7.458, 23.487], [5.804, 9.251, 17.927], [5.113, 7.464, 23.552], [5.392, 9.618, 14.991], [9.973, 0.572, 17.975], [0.89, 7.496, 19.772], [8.656, 3.988, 19.864], [3.678, 3.961, 22.021], [6.267, 2.212, 23.119], [4.794, 9.209, 21.73], [8.455, 2.339, 17.786], [5.998, 5.897, 17.62], [6.123, 3.322, 14.894], [8.676, 7.467, 19.903], [3.39, 3.992, 19.843], [3.271, 9.147, 18.01], [-0.137, 7.458, 23.546], [7.312, 6.796, 16.334], [5.118, 0.461, 23.544], [8.93, 7.456, 22.019], [5.111, 3.961, 23.55], [7.25, 9.135, 19.344], [3.684, 0.463, 22.018], [2.303, 7.458, 23.489], [6.262, 5.71, 23.122], [4.799, 2.213, 21.729], [7.215, 2.217, 19.426], [4.791, 5.712, 21.735], [1.909, 9.269, 19.471], [2.272, 9.208, 21.533], [4.586, 7.523, 18.275], [9.964, 7.436, 18.312], [8.726, 2.785, 14.86], [1.015, 9.205, 23.114], [0.874, 0.565, 19.594], [7.524, 9.208, 21.534], [2.013, 2.267, 19.454], [-0.139, 3.956, 23.548], [8.935, 0.457, 22.016], [6.265, 9.21, 23.116], [0.914, 3.959, 19.558], [8.653, 0.325, 19.56], [1.011, 5.705, 23.118], [6.118, 7.406, 19.667], [4.596, 0.369, 18.224], [9.21, 0.533, 16.132], [9.563, 1.036, 14.199], [2.195, 1.854, 12.548], [0.279, 6.472, 10.608], [9.242, 9.663, 13.695], [8.54, 5.789, 17.81], [5.719, 7.859, 15.765], [2.543, 1.81, 15.931], [0.644, 5.891, 17.813], [3.679, 3.844, 15.886], [4.433, 0.624, 12.059], [8.002, 7.902, 12.143], [4.567, 4.055, 17.918], [5.953, 1.99, 17.559], [3.738, 2.177, 14.103], [6.161, 3.934, 19.46], [7.839, 4.168, 13.33], [0.755, 2.138, 17.551], [7.316, 1.963, 16.055], [4.428, 4.653, 13.345], [9.959, 4.027, 18.001]]}, "notes_on_the_results": {"known_limit": "Where our DFT code holds a lanthanide's 4f shell in the core, it uses pslibrary's PAW files with an added f projector. That projector was set by agreement with VASP, so a repeat in VASP isn't wholly independent. "}, "run_times": ["melt and quench of 2 cells with the learned potential PET-MAD, 64 runs (165 atoms): 2,145 to 5,283 s each on 4 vCPUs (AMD EPYC, Intel Xeon).", "r²SCAN relaxation in our DFT code, 126 runs (165 atoms): 118 to 1,327 s each on 16 vCPUs (AMD EPYC, Intel Xeon).", "HSE06 single point in our DFT code, 4 runs (165 atoms): 868 to 1,175 s each on 16 vCPUs (AMD EPYC, Intel Xeon)."]}